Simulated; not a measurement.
{"formula": "Bi2Ti4O11", "space_group": "C2/c", "property": "point defect", "of": {"defect": "Bi on Ti's site", "site": ["Ti", "8f", 0.1464, 0.26, 0.0171]}, "method": {"name": "DD-RSH-CAM supercell at one k-point, with the atoms held where r²SCAN left them after a search in PBEsol, and corrected for its size", "program": "VASP 6.6.1, with our DFT code for the band gap and the permittivities, and pydefect 0.10.1 for the correction"}, "notes": ["Charges from +1 to −1 were calculated, in a supercell of 102 atoms whose images lie 9.3 Å apart. There, at one mean-value k-point, away from Γ, VASP relaxed twelve defect structures with PBEsol, and then, with r²SCAN, the best at each charge that the defect held. A relaxation stops, often at its first step in the second functional, once it is predicted to gain under 4 meV more in the first or 8 meV in the second, and that gain is counted. One that runs out of steps may have up to 50 meV left. The size correction (after Kumagai and Oba) uses a static permittivity of 28 to 72 by axis. Of two sites it is on the one that is lowest at a charge of +1, by 0.18 eV in PBEsol. Its other charges were started only there, and on another site its levels may differ.", "VASP then ran DD-RSH-CAM on four of the defect's structures and on the perfect cell, with the atoms held. Those are the states that were stable in r²SCAN or might become so, and the hybrid hasn't tested any other charge. The valence-band top is the perfect cell's highest level, moved by r²SCAN's step from its k-point to the true top, and the gap of 4.5 eV is DD-RSH-CAM's by our DFT code. These values leave out spin–orbit coupling, which hardly changes the ground state's gap. DD-RSH-CAM's share of exact exchange falls from 100% at short range to 17% at long range, which is the inverse of the crystal's electronic permittivity, and is half way between at 0.3 Å. Where a band edge is made of d levels whose shell isn't full, DD-RSH-CAM's gap can be far too wide: by 1 to 3 eV in the monoxides from MnO to NiO (Liu et al., 2020, J. Phys.: Condens. Matter 32, 015502). In our tests it is 0.7 eV too wide in TiO₂, whose shell is empty, and in LiCoO₂, whose cobalt has no moment, it is 6.5 eV where HSE06 gives 4.2.", "Only the nearest neighbours are listed, so longer bonds may be left out."], "values": {"host_band_gap_eV": 4.46, "stable_charges": [1, -1], "transition_levels": [{"charges": "+1/-1", "above_valence_band_eV": 2.5, "below_conduction_band_eV": 1.95}]}, "structure": {"cell": {"a": 14.673, "b": 3.805, "c": 15, "beta": 93.01}, "sites": [["Bi", "8f", 0.1788, 0.1717, 0.3197], ["Ti", "8f", 0.0522, 0.2508, 0.6403], ["Ti", "8f", 0.1464, 0.26, 0.0171], ["O", "4e", 0, 0.7718, 0.25], ["O", "8f", 0.054, 0.2496, 0.9254], ["O", "8f", 0.0786, 0.2519, 0.1285], ["O", "8f", 0.1376, 0.2469, 0.5345], ["O", "8f", 0.1839, 0.259, 0.7228], ["O", "8f", 0.2308, 0.2335, 0.9171]], "relaxed_in": "r²SCAN", "starting_structure": "a measured one from the Crystallography Open Database"}, "ground_state": {"method": "r²SCAN", "program": "our DFT code", "energy_above_hull_meV_per_atom": 0, "magnetic_order": "none"}, "notes_on_the_results": {"notes": ["As the Fermi level rises through the gap, the defect's charge goes from +1 to −1. (+1/−1) lies 2.50 eV above the valence-band top and 1.95 eV below the conduction-band bottom. It takes more than one electron at once (negative U), and there the charge 0 lies 0.58 eV higher.", "Counting from the valence-band top, the study from r²SCAN's energies, in HSE06's gap of 3.6 eV, has (+1/−1) at 1.79 eV. That puts (+1/−1) 1.80 eV below HSE06's conduction-band bottom.", "At a charge of +1, it has 6 O at 2.04 to 2.12 Å, where Ti had 6 O at 1.88 to 2.01 Å. At a charge of −1, it has 6 O at 2.19 to 2.52 Å, where Ti had 6 O at 1.88 to 2.01 Å, and 2 O atoms have moved 0.7 to 0.8 Å off their sites.", "The remaining notes are on the crystal's structure and ground state.", "Without spin–orbit coupling, a wide gap in r²SCAN of an oxide of Bi is typically within about 10% of the measured edge of absorption."], "on_the_method": {"known_error": "This sort of defect wasn't checked systematically, but donors' levels deeper than 0.1 eV were 0.4 eV from measured ones on average, and anion vacancies' 0.2 eV."}}, "run_times": {"this_property": ["Our DFT code, r²SCAN DFPT permittivity and Born charges with their ground state (34 atoms, 48 k-points, further k-points of its own for the field's response): 85 s on 16 vCPUs (AMD EPYC).", "Our DFT code, RPA@r²SCAN dielectric matrix at one q-point with its ground state (34 atoms, 3 k-points, 1,744 empty bands, 150 eV screening cutoff): 81 s on 16 vCPUs (AMD EPYC).", "Our DFT code, DD-RSH-CAM single point (34 atoms, 24 k-points): 4.2 min on 16 vCPUs (AMD EPYC).", "Our DFT code, DD-RSH-CAM's screened stand-in single point with band energies (34 atoms, 24 k-points, bands at 3 k-points): 6.6 min on 16 vCPUs (AMD EPYC).", "Our DFT code, r²SCAN single point (34 atoms, 24 k-points): 19 s on 4 vCPUs (AMD EPYC).", "Our DFT code, HSE06 single point with band energies (34 atoms, 24 k-points, bands at 3 k-points): 5.1 min on 16 vCPUs (AMD EPYC).", "Our DFT code, r²SCAN single point with band energies (34 atoms, 54 k-points, bands at 4 k-points): 12 s on 16 vCPUs (AMD EPYC).", "Our DFT code, r²SCAN DFPT Γ-point phonons, permittivity and Born charges with their ground state (34 atoms, 48 k-points, further k-points of its own for the field's response): 2.9 min on 16 vCPUs (AMD EPYC).", "Our DFT code, r²SCAN DFPT Γ-point phonons with their ground state (34 atoms, 150 k-points): 6.1 min on 16 vCPUs (AMD EPYC).", "pydefect, finite-size charge corrections, 20 runs: 2 to 7 s each on 4 vCPUs, summing to 52 s.", "Its runs, timed or not, include those on the perfect crystal, and the semilocal search for the defect's structures."]}}